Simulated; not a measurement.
{"formula": "CoRh4CuGa2", "space_group": "P4/mmm", "property": "magnetocrystalline anisotropy and orbital moments", "method": {"name": "r²SCAN with spin–orbit coupling, in the projected form, by second variation, summed by tetrahedra", "program": "dft", "known_error": "On 20 ferromagnetic metals in our tests, given their measured structures and orders, it had the measured easy direction for 16 and the anisotropy constant within a factor of two for 10, but another order can reverse its sign. r²SCAN has no unique form for spins that can tilt. On 60 random magnets with small cells, in the DFT code but with smearing, older PAW data and coarser k-meshes, the spin–orbit part in its multicollinear form, which we trust less, differed from the projected form's by a median of 21%, and had the other sign for 6. In the projected form, second variation came within 10% of self-consistent runs for 56 of the 58 of those that had both."}, "notes": ["The anisotropy is for 0 K, and includes the dipolar energy. We haven't tested the orbital moments against measurements.", "The remaining notes are on the crystal's structure and ground state.", "r²SCAN puts the magnetic metals Cr, Fe and Co too low in energy beside many of their compounds, so one that has been made can seem unstable, most of all where that element is among its competing phases.", "r²SCAN can give a metal moments that are too large, or that the real one lacks, and can choose the wrong order."], "caution": "Some of these results are doubtful; see the notes after them.", "structure": {"cell": {"a": 4.217, "c": 5.903}, "sites": [["Co", "1a", 0, 0, 0], ["Rh", "4i", 0, 0.5, 0.2489], ["Cu", "1d", 0.5, 0.5, 0.5], ["Ga", "1b", 0, 0, 0.5], ["Ga", "1c", 0.5, 0.5, 0]], "relaxed_in": "r²SCAN", "starting_structure": "a calculated one from the Open Quantum Materials Database"}, "values": {"anisotropy_constant_MJ_per_m3": -0.24, "anisotropy_energy_meV_per_magnetic_atom": -0.16, "easy_plane_at_right_angles_to": "c", "direction_is_clear_of_the_k_point_error": true, "field_that_turns_it_out_of_the_plane_T": 1.5, "spin_magnetisation_T": 0.39, "orbital_moments_μB": {"spins along c": {"Co": 0.092, "Rh": 0.021, "Cu": -0.003}, "spins along [110]": {"Co": 0.089, "Rh": 0.02, "Cu": 0.001}}}, "ground_state": {"method": "r²SCAN", "program": "dft", "energy_above_hull_meV_per_atom": 27, "magnetic_order": "ferromagnetic"}, "notes_on_the_results": {"notes": ["Spin–orbit coupling is added to the collinear state by second variation. In r²SCAN the spin moments within atomic spheres are Co 2.31, Rh 0.35 μB. The magnetic atoms are taken to be those of Co.", "The spins lie in the plane at right angles to c. Along c they cost 0.156 meV per magnetic atom more, so K = −0.239 MJ/m³, to within about 0.067 from the k-points and how they are summed.", "In meV per magnetic atom, the energy along [110] less that along c is made of −0.111 from spin–orbit coupling in second variation with smearing, −0.038 from removing the smearing and −0.007 from the dipolar fields between the atoms (without a sample's shape). Half the change in each element's spin–orbit energy is Co −0.390, Rh +0.235, Cu +0.003, Ga +0.042. That splits what two elements cause together equally between them, and would add up to the first part if second order were exact.", "Orbital moments are means over a site's atoms, projected on orthogonalised (Löwdin) atomic orbitals, in second variation, and positive where parallel to the atom's spin.", "As a magnet it has no easy axis, and so no magnetic hardness.", "The elements' parts nearly cancel, so second variation may be far off a self-consistent result.", "The dipolar part is summed over the spin density of the run without spin–orbit coupling. It leaves out each atom's field on itself, taking an atom to be all the points that lie nearest to it. With touching spheres as the atoms, it would be −0.008 meV per magnetic atom, in place of −0.007.", "In its projected form, r²SCAN sees the spin density only along the direction that is being tested, so a tilt of the spins away from that direction has no exchange field.", "By the DFT code's own check, the state without spin–orbit coupling may be unstable. No lower one was sought, and it could have another anisotropy.", "The finest k-mesh has 4,536 points. The directions' energies are summed on it by tetrahedra, which have no smearing but converge more slowly with the k-mesh. The density, the spin and orbital moments and the elements' shares have a Gaussian smearing of 0.1 eV. The PAW data and the cutoff, of 561 eV, are the defaults of the DFT code."]}, "run_times": {"this_property": ["r²SCAN single point (8 atoms, 567 k-points, spin-polarised): 52 s on 4 vCPUs (Intel Xeon).", "NumPy and SciPy, dipolar sum over the spin density: 6 s on 4 vCPUs (Intel Xeon).", "r²SCAN single point with force-theorem magnetic anisotropy, continued from the converged state (8 atoms, 567 k-points, 4,536-point k-mesh for the non-self-consistent bands, spin-polarised): 7.2 min on 4 vCPUs (Intel Xeon).", "Together these used 33 vCPU-minutes."]}}